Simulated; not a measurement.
{"formula": "HgIn4P4S", "space_group": "R3m", "property": "point defect", "of": {"defect": "interstitial H"}, "method": {"name": "HSE06 supercell at one k-point, with the atoms held where r²SCAN+rVV10 left them after a search in PBEsol, and corrected for its size", "program": "VASP 6.6.1, with our DFT code for the band gap and the permittivities, and pydefect 0.10.1 for the correction", "known_error": "Hydrogen's levels were 0.09 eV from measured ones on average in eight semiconductors."}, "notes": ["Charges from +1 to −1 were calculated, in a supercell of 70 atoms whose images lie 11.0 Å apart. There, at one mean-value k-point, away from Γ, VASP relaxed twelve defect structures with PBEsol, and then, with r²SCAN+rVV10, the best at each charge that the defect held. A relaxation stops, often at its first step in the second functional, once it is predicted to gain under 4 meV more in the first or 8 meV in the second, and that gain is counted. One that runs out of steps may have up to 50 meV left. The size correction (after Kumagai and Oba) uses a static permittivity of 13.1 to 15.1 by axis.", "Only its likeliest places were calculated, so a lower one may have been missed. Only the nearest neighbours are listed, so longer bonds may be left out.", "A shallow level's depth isn't the hybrid's own, since the model takes its mass and permittivity from the study in r²SCAN.", "The remaining notes are on the crystal's structure and ground state.", "Without spin–orbit coupling, a narrow gap in r²SCAN+rVV10 of a compound of Sb, Te, Hg or Tl can be too wide as well as too narrow."], "caution": "Some of these results are doubtful; see the notes after them.", "values": {"host_band_gap_eV": 1.17, "stable_charges": [1, 0], "transition_levels": [{"charges": "+1/0", "above_valence_band_eV": 1.17, "below_conduction_band_eV": 0.0, "kind": "shallow donor"}]}, "structure": {"cell": {"a": 4.158, "c": 51.099}, "sites": [["Hg", "3a", 0, 0, 0], ["In", "3a", 0, 0, 0.1974], ["In", "3a", 0, 0, 0.3976], ["In", "3a", 0, 0, 0.5969], ["In", "3a", 0, 0, 0.7975], ["P", "3a", 0, 0, 0.0481], ["P", "3a", 0, 0, 0.2474], ["P", "3a", 0, 0, 0.4477], ["P", "3a", 0, 0, 0.8475], ["S", "3a", 0, 0, 0.6455]], "relaxed_in": "r²SCAN+rVV10", "starting_structure": "a calculated one, made by putting other elements into a structure from the Materials Project or the Crystallography Open Database and relaxing it with the learned potential PET-OMat"}, "ground_state": {"method": "r²SCAN+rVV10", "program": "our DFT code", "energy_above_hull_meV_per_atom": 26, "magnetic_order": "none"}, "notes_on_the_results": {"notes": ["VASP then ran HSE06 on three of the defect's structures and on the perfect cell, with the atoms held. Those are the states that were stable in r²SCAN or might become so, and the hybrid hasn't tested any other charge. The valence-band top is the perfect cell's highest level, moved by r²SCAN's step from its k-point to the true top, and the gap of 1.2 eV is HSE06's by our DFT code. These values leave out spin–orbit coupling, which narrows the ground state's gap by 0.04 eV.", "As the Fermi level rises through the gap, the defect's charge goes from +1 to 0. (+1/0) is shallow: no deeper state of its electron was found, and a hydrogen-like model with a calculated band mass of 0.098 free-electron masses binds it by under 0.01 eV. No negative state was found to be stable in the gap (though the crossing (+1/−1) lies only 0.32 eV inside the conduction band).", "Counting from the valence-band top, the study from r²SCAN+rVV10's energies, in the same gap, has (+1/0) shallow, under 0.01 eV from the conduction-band bottom by a hydrogen-like model.", "At a charge of +1, it has 1 S at 1.34 Å.", "In HSE06 some of the charge is in a band at a charge of 0, so that state is left out.", "These further numbers aren't settled. A state at a charge of 0 isn't counted, since some of the charge is in a band. If it is counted, then by HSE06's own states, at +1, 0 and −1, (+1/0) lies 0.93 eV inside the conduction band. The energy of so spread an electron depends on the cell. At its one k-point, the perfect crystal's lowest empty level lies 1.18 eV above the conduction-band bottom, and the electron gains up to 0.07 eV by exchange with itself."]}, "run_times": {"this_property": ["Our DFT code, r²SCAN single point, 2 runs (10 atoms): 12 s (49 k-points) and 19 s (196 k-points) on 4 vCPUs (AMD EPYC).", "Our DFT code, r²SCAN single point with band energies, 2 runs (10 atoms, 121 k-points): 11 s (bands at 3 k-points) and 28 s (bands at 72 k-points) on 4 vCPUs (AMD EPYC).", "Our DFT code, HSE06 single point with band energies (10 atoms, 100 k-points, bands at 1 k-point): 29 min on 16 vCPUs (AMD EPYC).", "Our DFT code, r²SCAN single point with band energies (10 atoms, 100 k-points, bands at 4 k-points): 9 s on 4 vCPUs (AMD EPYC).", "Our DFT code, r²SCAN DFPT Γ-point phonons, permittivity and Born charges with their ground state (10 atoms, 121 k-points, 800-point k-mesh for the density and further k-points of its own for the field's response): 1.8 min on 16 vCPUs (AMD EPYC).", "pydefect, finite-size charge corrections, 14 runs: 2 to 4 s each on 4 vCPUs, summing to 44 s.", "Its runs, timed or not, include those on the perfect crystal, and the semilocal search for the defect's structures."]}}